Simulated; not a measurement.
{"formula": "CsCaCo2Cl8", "space_group": "P-1", "property": "magnetic ground state among collinear orders", "method": {"name": "r²SCAN+U+rVV10 (U = 2.3 eV on Co)", "program": "dft", "known_error": "On oxides and halides with a U in our tests, it told rightly whether a magnet has a net moment or is an antiferromagnet in 158 of 184, missed measured ordered moments by 0.3 μB on average, and gave an order to 10 of 11 that really have none. Its competing phases and elements may have used any of our builds. Put on one zero, their energies agreed within 0.13 meV per atom in nine of ten, but about one magnetic run in fifty ended in another state."}, "notes": ["The moments are spins alone, and a site's is that within a sphere whose radius is about 0.4 of its atom's shortest bond.", "A label such as Cl3 counts that element's sites, in the structure's order.", "In our tests on five chlorides and bromides, the gap in r²SCAN with a U was up to 1.5 eV too narrow."], "caution": "Some of these results are doubtful; see the notes after them.", "structure": {"cell": {"a": 6.421, "b": 6.432, "c": 9.782, "alpha": 71.58, "beta": 71.65, "gamma": 60.12}, "sites": [["Cs", "1a", 0, 0, 0], ["Ca", "1h", 0.5, 0.5, 0.5], ["Co", "2i", 0.2449, 0.253, 0.2486], ["Cl", "2i", 0.102, 0.4363, 0.6711], ["Cl", "2i", 0.2094, 0.9033, 0.3267], ["Cl", "2i", 0.3088, 0.3448, 0.0071], ["Cl", "2i", 0.4362, 0.791, 0.6768]], "relaxed_in": "r²SCAN+U+rVV10 (U = 2.3 eV on Co)", "starting_structure": "a calculated one from the Alexandria database"}, "values": {"magnetic_order": "antiferromagnetic", "kind_of_order_is_decided_in_this_method": false, "net_moment_μB_per_formula_unit": 0.0, "site_moments_μB": {"Co": [2.69, -2.69], "Cl3": [0.18, -0.18], "Cl4": [0.08, -0.08], "Cl1": [0.08, -0.08], "Cl2": [0.09, -0.09]}, "list_of_orders": [{"order": "the ground state's order (spins opposed in none of the Co–Co pairs at 5.79 Å, all at 5.86 Å, none at 5.92 Å and 2/3 at 6.43 Å)", "energy_meV_per_magnetic_atom": -0.3}, {"order": "spins opposed in none of the Co–Co pairs at 5.79 Å, half at 5.86 Å, 2/3 at 5.92 Å and 2/3 at 6.43 Å", "energy_meV_per_magnetic_atom": -0.1}, {"order": "spins opposed in none of the Co–Co pairs at 5.79 Å, all at 5.86 Å, 2/3 at 5.92 Å and 2/3 at 6.43 Å", "energy_meV_per_magnetic_atom": 0.0}, {"order": "parallel spins", "energy_meV_per_magnetic_atom": 0}, {"order": "spins opposed in all of the Co–Co pairs at 5.79 Å, none at 5.86 Å, 1/3 at 5.92 Å and 2/3 at 6.43 Å", "energy_meV_per_magnetic_atom": 23}]}, "ground_state": {"method": "r²SCAN+U+rVV10", "program": "dft", "energy_above_hull_meV_per_atom": 78}, "notes_on_the_results": {"notes": ["By their coarse meshes of k-points, the list's energies can be several meV off.", "The crystal's relaxation began in space group R-3 with 12 atoms in the primitive cell, and didn't keep that symmetry.", "The magnetic order is undecided, since the lowest states are too close to rank with confidence. One of them has a net moment of 7.0 μB per formula unit, and the values are for another. Spins are parallel out to 5.79 Å, and opposed in all of the Co–Co pairs at 5.86 Å and in none at 5.92 Å. The spins form alternating (011) layers, 5.2 Å apart.", "This is the lowest state found from 23 collinear starts. The list's distances and energies, per Co, are from rougher runs with fewer k-points, on the structure relaxed from parallel spins. With the full k-points, and relaxed only where that promised a gain, this state lies 0.3 meV per Co below parallel spins. Relaxing this order promised next to no gain, so its structure is the one to which the parallel start relaxed. The list leaves out further states, from +0.2 up.", "The electrons with a U may settle in several states, and this is the lowest that a search found in this cell. A run that starts from free atoms' orbitals, with high parallel spins, ends instead in a metal. That lies 6 meV per atom above the lowest state that a search of the orbitals finds, with both on a starting guess that a learned potential had relaxed and DFT hadn't."]}}